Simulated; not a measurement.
{"step": "Al(CH3)2* + RhCl(CO)2* → Al(CH3)2Cl* + Rh(CO)2*", "face": "Rh(111)", "about": "Part of a network of reactions for the thermal atomic layer deposition of Rh on itself. The slab was cut from the crystal at rev-vdW-DF2's lattice (a = 3.811 Å), and is 6.6 Å thick, with its lowest 50% of atoms held. In rev-vdW-DF2's tests of this slab with Cl, CO and an adatom, a finer k-mesh than the energies' moved an energy of adsorption by up to 0.01 eV (0.6%), a wider cell (where the site was the same) by 0.04 eV (2.1%), and more held layers by 0.06 eV (3.0%), where the percentages are of those energies' mean size. The clean slab has no moment in rev-vdW-DF2, but r²SCAN+rVV10 has a magnetic state that is 3 meV an atom lower, which isn't used.", "method": "Plane-wave PAW DFT in our DFT code. rev-vdW-DF2 made the structures and vibrations, from starts that learned potentials proposed, and r²SCAN+rVV10, optB88-vdW and RPBE are single points on those structures. optB88-vdW is close kin to rev-vdW-DF2, so their agreement shows little, and RPBE has no dispersion, so it binds large fragments too weakly. A star marks what is adsorbed. Each fragment is alone in its cell on a clean face, where a film that grows is crowded and rough. Energies are electronic, with no zero-point energy unless they say so. The slab is Rh64, with its lowest 32 atoms held, in a cell of 1.01 nm² by 25 Å, with a dipole correction. Its k-mesh is 2×2 shifted for structures and 3×3 shifted for energies, which are extrapolated from a Gaussian smearing of 0.2 eV. Each energy had a search for lower electronic states. rev-vdW-DF2's also tested for a magnet, and the other methods have spin only where it found one. Wavenumbers are with the slab held still, so by the reduced mass the stretch of a bond to one of its atoms is too low, by up to about half where that atom is much the lighter. Reactants and products are each at their lowest found, and apart, from runs that aren't among those timed here. For a metal complex that any cycle doses, a whole silane, H2, O2, O3 and N2O, that is only among the forms in which it lands from the gas. Atoms count as bonded within 1.22 times the sum of their covalent radii plus 0.1 Å, and hollows of different stacking aren't told apart.", "search": "The learned potential PET-MAD began 18 scans and 40 guesses with the bonds half made, and refined the lowest, which it also tried at 24 other places. Another learned potential climbed from 32 copies of the lowest tops. DFT tried 4 of the lowest paths, and a lower one may exist. Moves between sites and conformers are taken to be faster than the step. One calculator jumped between all these structures, which is the likely cause of any warning on its trajectory's energy.", "known_errors": ["Against 15 barriers of small molecules on Ru, Rh, Ir and NiAl, derived from measurements (three are those of functionals that match molecular beams, one of them RPBE), the mean absolute error was 0.41 eV (46% of the mean size) in rev-vdW-DF2, 0.50 (55%) in r²SCAN+rVV10, 0.35 (39%) in optB88-vdW and 0.16 (18%) in RPBE. On average rev-vdW-DF2 put the 7 from the gas 0.56 eV (77%) too low, the 5 splittings on the surface 0.29 eV (31%) too low and the 3 recombinations 0.28 eV (22%) too high. In rev-vdW-DF2, 29 differences between them of over 0.2 eV (0.87 on average) were 58% off, and 86% had the right sign. So rev-vdW-DF2 missed our pass mark (0.2 eV and 25%, with differences under 50% off and 85% right in sign). RPBE met it. Trends between faces are barely tested. No measured case had a halogen, a precursor or a large ligand, or was on Mo or a silicide.", "In all 26 whole reactions that were checked against tabulated enthalpies (of metal halides, carbonyls and RuO₄), all four methods put the way from the gaseous precursor to the film too far uphill, by a mean 1.6 to 1.9 eV a molecule (47% to 57% of the mean size). Their spread doesn't show this error, and how it's shared among the steps is unknown.", "A random 162 steps were searched again on PET-MAD alone, about three times as hard and from another seed. In rev-vdW-DF2 its top was over 0.1 eV lower (about 14% of a typical barrier) in 24, and that much higher in 11. Only 10 of the lower ones were converged saddles that lead to the products, and those were at most 0.5 eV lower.", "As a test of the program alone, VASP made r²SCAN+rVV10 single points on the same structures for 1099 steps of smaller fragments without spin. Its barriers differed from our DFT code's by a mean 0.004 eV (0.6% of their mean size), and by at most 0.03."], "outcome": "The top is a saddle that was converged on DFT's forces, with a negative curvature along its mode. DFT relaxations from its two sides gave the structures before and after it. Those could stop at 0.05 eV/Å, so either may be a shelf and no true minimum.", "top_above_the_reactants_eV": {"rev-vdW-DF2": 0.39, "r²SCAN+rVV10": 0.5, "optB88-vdW": 0.3, "RPBE": 0.29, "range": "0.21 eV, 57% of their mean size (0.20 eV without RPBE)"}, "reaction_energy_eV": {"rev-vdW-DF2": 0.04, "r²SCAN+rVV10": -0.06, "optB88-vdW": 0.09, "RPBE": 0.13, "range": "0.19 eV, of values near zero (0.15 eV without RPBE)", "signs": "differ"}, "rates": {"about": "By transition-state theory, at kT/h over the highest in free energy of the top and the two sides, with no tunnelling, diffusion or count of equivalent paths. Where two fragments meet, a constant is per site, and is to be multiplied by both coverages. The adsorbate's atoms vibrate harmonically on a rigid slab, with imaginary modes and those under 50 cm⁻¹ raised to that, which understates the entropy of what is loosely bound.", "°C": [200, 300, 400], "forward": {"rev-vdW-DF2_zero_point_change_to_the_top_eV": -0.01, "rev-vdW-DF2_prefactor_over_the_top_at_300_°C_per_s": "6.3e+12", "log10_rate_constant_per_s": {"rev-vdW-DF2": [8.7, 9.5, 10.0], "r²SCAN+rVV10": [7.5, 8.5, 9.1], "optB88-vdW": [9.7, 10.3, 10.6], "RPBE": [9.8, 10.4, 10.7], "range": [2.3, 1.9, 1.6], "range_without_RPBE": [2.2, 1.8, 1.5]}}, "backward": {"rev-vdW-DF2_zero_point_change_to_the_top_eV": 0.0, "rev-vdW-DF2_prefactor_over_the_top_at_300_°C_per_s": "6.6e+13", "log10_rate_constant_per_s": {"rev-vdW-DF2": [10.1, 10.8, 11.3], "r²SCAN+rVV10": [7.8, 8.9, 9.7], "optB88-vdW": [11.6, 12.0, 12.3], "RPBE": [12.1, 12.4, 12.7], "range": [4.3, 3.5, 3.0], "range_without_RPBE": [3.8, 3.1, 2.6]}}}, "in_rev-vdW-DF2": {"apart": {"Al(CH3)2*": "Al to 3 Rh; C to 1 Rh", "RhCl(CO)2*": "Rh to 3 Rh; C to 1 Rh (×2); Cl to 2 Rh", "Al(CH3)2Cl*": "Al to 3 Rh; C to 1 Rh (×2)", "Rh(CO)2*": "Rh to 3 Rh; C to 1 Rh; C to 3 Rh"}, "along_the_path": {"before": {"eV_against_the_top_on_the_structures_mesh": -0.11, "parting_Rh10–Cl15_Å": 2.61, "forming_Al1–Cl15_Å": 3.2, "bonded": "Al to 3 Rh; C to 1 Rh (×2); Rh to 3 Rh; Cl to 2 Rh"}, "top": {"eV_against_the_top_on_the_structures_mesh": 0.0, "parting_Rh10–Cl15_Å": 2.75, "forming_Al1–Cl15_Å": 2.62, "bonded": "Al to 3 Rh; C to 1 Rh (×2); Rh to 3 Rh; Cl to 1 Rh"}, "after": {"eV_against_the_top_on_the_structures_mesh": -0.12, "parting_Rh10–Cl15_Å": 3.76, "forming_Al1–Cl15_Å": 2.29, "bonded": "Al to 3 Rh; C to 1 Rh (×2); Rh to 3 Rh; Cl to 1 Rh"}}, "at_the_top": {"bonds_to_the_slab_Å": {"Al1–Rh(s)": [2.42, 2.51, 2.7], "C2–Rh(s)": [2.15], "Rh10–Rh(s)": [2.58, 2.6, 2.82], "C13–Rh(s)": [1.97], "Cl15–Rh(s)": [2.48]}, "own_bonds_Å": {"Al1–C2": 2.34, "Al1–C6": 1.95, "Rh10–C11": 1.87, "C11–O12": 1.16, "Rh10–C13": 2.01, "C13–O14": 1.18, "Al1–Cl15": 2.62, "Rh10–Cl15": 2.75}, "bader_charge_e": 0.51, "bader_charges_e": {"Al1": 2.09, "C2": -0.37, "C6": -0.71, "Rh10": 0.33, "C11": 0.96, "O12": -1.11, "C13": 0.83, "O14": -1.1, "Cl15": -0.55}, "work_function_eV": {"clean": 5.43, "with_it": 5.3}, "d_band_centre_of_the_bonded_atoms_when_clean_eV": -1.77, "largest_move_of_a_slab_atom_Å": 0.23, "wavenumbers_cm-1": "72i 33 40 45 51 63 76 90 108 112 117 137 153 155 189 192 209 229 265 373 383 387 411 417 461 489 607 633 659 673 709 1171 1198 1357 1378 1392 1400 1777 1975 2837 2866 2933 2982 3015 3020", "structure_Å": "Al1 0.00 0.00 2.06; C2 -0.76 -2.20 2.29; H3 -1.40 -1.56 2.93; H4 0.16 -2.48 2.84; H5 -1.37 -3.12 2.21; C6 0.78 0.24 3.83; H7 1.61 -0.46 3.97; H8 1.17 1.26 3.93; H9 0.04 0.08 4.63; Rh10 -0.79 4.27 2.15; C11 -1.78 5.26 3.39; O12 -2.46 5.96 4.01; C13 0.83 5.46 2.18; O14 1.42 5.95 3.08; Cl15 -1.90 1.77 2.36; Rh(s) -0.40 -1.68 0.23; Rh(s) -1.74 0.72 0.12; Rh(s) 1.01 0.70 -0.03; Rh(s) 0.96 5.35 0.22; Rh(s) -1.76 5.37 0.01; Rh(s) -0.34 3.01 -0.06"}}, "notes_on_the_results": {"doubts": ["Rh(CO)2* has a ligand that touches its Rh only by another atom than the usual C, which is 2.59 Å away."]}, "run_times": ["a search for a fragment's poses with the learned potential PET-MAD (73 atoms): 399 s on 16 vCPUs (AMD EPYC).", "a search for a step's saddles with the learned potential PET-MAD (79 atoms): 2,107 s on 16 vCPUs (AMD EPYC).", "rev-vdW-DF2 search for a saddle and its ends in our DFT code, with the learned potential PET-MAD choosing the steps, 2 runs (79 atoms): 400 to 3,934 s each on 16 vCPUs (AMD EPYC, Intel Xeon).", "rev-vdW-DF2 relaxation of a slab in our DFT code (64 atoms): 27 s on 16 vCPUs (AMD EPYC).", "rev-vdW-DF2 single point on a slab in our DFT code, with a search for lower electronic states, 3 runs (64 to 79 atoms): 18 to 351 s each on 16 vCPUs (AMD EPYC).", "r²SCAN+rVV10 single point on a slab in our DFT code, with a search for lower electronic states, 2 runs (64 to 79 atoms): 101 to 511 s each on 16 vCPUs (AMD EPYC, Intel Xeon).", "optB88-vdW single point on a slab in our DFT code, with a search for lower electronic states, 2 runs (64 to 79 atoms): 40 to 66 s each on 16 vCPUs (AMD EPYC).", "RPBE single point on a slab in our DFT code, with a search for lower electronic states, 2 runs (64 to 79 atoms): 29 to 63 s each on 16 vCPUs (AMD EPYC, Intel Xeon).", "searches for saddles and their ends with a learned potential, and not DFT (79 atoms): 40 s on one shared H100.", "rev-vdW-DF2 force constants of an adsorbate by finite differences in our DFT code, 3 runs (79 atoms): 631 to 665 s each on 16 vCPUs (AMD EPYC, Intel Xeon)."]}